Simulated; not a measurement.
{"series": "the step X–H → bare X + H in a nearby bond, in a cell of charge +1 (X is the site's own atom), at the dangling bonds in a stack of Al₂O₃ on Ge(001)", "what_changes": "the site", "about": "These values are gathered from the members' own records, and the series may have further members that aren't given here. A pair of members is compared in the methods that have both. The methods disagree on it if two put it in opposite orders, each by more than any stated margin, and it's otherwise too close to tell if one is within that margin. Signs are counted likewise. A percentage is null where the mean size is within the margin. Agreement between methods doesn't show that they're right.", "quantities": [{"quantity": "the barrier from the start, in eV", "methods_and_checks": ["Plane-wave PAW DFT, with waves that fade out about a cutoff of 510 eV and end at 561, the one k-point (¼, ¼, ¼) and 0.01 eV of Gaussian smearing. A learned potential proposed each route, and r²SCAN and HSE06 each relaxed its ends and its elastic band, unless a member's note says otherwise. The other hybrids are single points on HSE06's path, and the other functionals on r²SCAN's. Each member has its own lowest route, so the partner atoms can differ, as well as what the series changes. A route has a start and an end. Each is this route's own local minimum, with the reactants or the products side by side, and their lowest form can lie well under it. Against 10 measured activation energies of H₂'s reaction with dangling bonds and of the H's loss, with zero-point terms, HSE06 was 0.35 eV off on average (16% of their size). That missed our marks, but beat predicting no change between like cases. The others' mean misses were: HISS 0.36 eV (17%), r²SCAN 0.39 eV (18%). At the Si and Ge of a channel, its barriers counted from H₂ in the gas were on average 0.33 eV too low (21%), and its energies to free an H atom 0.48 eV too high (18%). Some of the measured barriers count from H₂ dissolved in the oxide, which could move that first error by 0.1 eV (6%) either way. Those are all in Si, SiGe, SiC or SiO₂, and no other material's, passivant's or step's energy was checked. For Al₂O₃ on Ge(001), the HSE06 barrier for holes from Ge into amorphous Al₂O₃, as a mean over its interfaces, is 0.90 eV (28%) under one laboratory's measurement. "], "members": [{"member": "a dangling bond on Ge, backed by three Ge, at H104, 0.7 Å into the Ge from interface 1, the upper (001) face of Ge under Al₂O₃", "note": "In HSE06 and r²SCAN the step between the relaxed ends differs from its name, as Ge93–O189 also forms. In HSE06 and r²SCAN the program warned that an end may lie above its minimum, which would make the barrier from it too low. In HSE06 the path from the end has to climb at least 0.90 eV out of a well past the top, which is more than its barrier. So no rate is given that way. In HSE06 the path passes a well of at least 0.90 eV, so it is more than one step, and only one of its tops was climbed. In HSE06 the path dips at least 0.90 eV under its start on that side of the top, so the barrier from that dip is higher. In r²SCAN the path from the end has to climb at least 0.84 eV out of a well past the top, which is more than its barrier. So no rate is given that way. In r²SCAN the path passes a well of at least 0.84 eV, so it is more than one step, and only one of its tops was climbed. In r²SCAN the path dips at least 0.79 eV under its start on that side of the top, so the barrier from that dip is higher.", "HSE06": 0.34, "HISS": 0.53}, {"member": "a dangling bond on Ge, backed by three Ge, at H116, 0.6 Å into the Ge from interface 2, the lower (001) face of Ge under Al₂O₃", "note": "The hybrids' values are single points on r²SCAN's path. In HSE06, HISS and r²SCAN throughout the step a carrier stays in the stack's own bands, or on atoms further from the site, so the reacting atoms have another charge than the cell's, and the energies have no correction.", "HSE06": 2.03, "HISS": 2.36, "r²SCAN": 1.92}, {"member": "a dangling bond on Ge, backed by two Ge and one O, at H114, 0.3 Å into the Ge from interface 2, the lower (001) face of Ge under Al₂O₃", "note": "The hybrids' values are single points on r²SCAN's path. In HSE06, HISS and r²SCAN throughout the step a carrier stays in the stack's own bands, or on atoms further from the site, so the reacting atoms have another charge than the cell's, and the energies have no correction."}]}, {"quantity": "the reverse barrier, in eV", "methods_and_checks": ["Plane-wave PAW DFT, with waves that fade out about a cutoff of 510 eV and end at 561, the one k-point (¼, ¼, ¼) and 0.01 eV of Gaussian smearing. A learned potential proposed each route, and r²SCAN and HSE06 each relaxed its ends and its elastic band, unless a member's note says otherwise. The other hybrids are single points on HSE06's path, and the other functionals on r²SCAN's. Each member has its own lowest route, so the partner atoms can differ, as well as what the series changes. A route has a start and an end. Each is this route's own local minimum, with the reactants or the products side by side, and their lowest form can lie well under it. Against 10 measured activation energies of H₂'s reaction with dangling bonds and of the H's loss, with zero-point terms, HSE06 was 0.35 eV off on average (16% of their size). That missed our marks, but beat predicting no change between like cases. The others' mean misses were: HISS 0.36 eV (17%), r²SCAN 0.39 eV (18%). At the Si and Ge of a channel, its barriers counted from H₂ in the gas were on average 0.33 eV too low (21%), and its energies to free an H atom 0.48 eV too high (18%). Some of the measured barriers count from H₂ dissolved in the oxide, which could move that first error by 0.1 eV (6%) either way. Those are all in Si, SiGe, SiC or SiO₂, and no other material's, passivant's or step's energy was checked. For Al₂O₃ on Ge(001), the HSE06 barrier for holes from Ge into amorphous Al₂O₃, as a mean over its interfaces, is 0.90 eV (28%) under one laboratory's measurement. "], "members": [{"member": "a dangling bond on Ge, backed by three Ge, at H104, 0.7 Å into the Ge from interface 1, the upper (001) face of Ge under Al₂O₃", "note": "In HSE06 and r²SCAN the step between the relaxed ends differs from its name, as Ge93–O189 also forms. In HSE06 and r²SCAN the program warned that an end may lie above its minimum, which would make the barrier from it too low. In HSE06 the path from the end has to climb at least 0.90 eV out of a well past the top, which is more than its barrier. So no rate is given that way. In HSE06 the path passes a well of at least 0.90 eV, so it is more than one step, and only one of its tops was climbed. In HSE06 the path dips at least 0.90 eV under its start on that side of the top, so the barrier from that dip is higher. In r²SCAN the path from the end has to climb at least 0.84 eV out of a well past the top, which is more than its barrier. So no rate is given that way. In r²SCAN the path passes a well of at least 0.84 eV, so it is more than one step, and only one of its tops was climbed. In r²SCAN the path dips at least 0.79 eV under its start on that side of the top, so the barrier from that dip is higher.", "HSE06": 0.11, "HISS": 0.13, "r²SCAN": 0.08}, {"member": "a dangling bond on Ge, backed by three Ge, at H116, 0.6 Å into the Ge from interface 2, the lower (001) face of Ge under Al₂O₃", "note": "The hybrids' values are single points on r²SCAN's path. In HSE06, HISS and r²SCAN throughout the step a carrier stays in the stack's own bands, or on atoms further from the site, so the reacting atoms have another charge than the cell's, and the energies have no correction.", "HSE06": 0.73, "HISS": 0.85, "r²SCAN": 0.7}, {"member": "a dangling bond on Ge, backed by two Ge and one O, at H114, 0.3 Å into the Ge from interface 2, the lower (001) face of Ge under Al₂O₃", "note": "The hybrids' values are single points on r²SCAN's path. In HSE06, HISS and r²SCAN throughout the step a carrier stays in the stack's own bands, or on atoms further from the site, so the reacting atoms have another charge than the cell's, and the energies have no correction.", "HSE06": 0.39, "HISS": 0.45, "r²SCAN": 0.37}], "agreement": {"margin": 0.05, "all methods": {"on_each_member's_sign": {"agree": 3, "disagree": 0}, "on_each_pair's_order": {"agree": 3, "disagree": 0}}, "HISS against HSE06": {"on_each_member's_sign": {"agree": 3, "disagree": 0}, "on_each_pair's_order": {"agree": 3, "disagree": 0}, "mean_difference": 0.0667, "mean_absolute_difference_as_percent_of_the_mean_size": 16.3, "mean_absolute_difference_in_changes_between_members_as_percent_of_their_mean_size": 16.1}, "r²SCAN against HSE06": {"on_each_member's_sign": {"agree": 3, "disagree": 0}, "on_each_pair's_order": {"agree": 3, "disagree": 0}, "mean_difference": -0.0267, "mean_absolute_difference_as_percent_of_the_mean_size": 6.5, "mean_absolute_difference_in_changes_between_members_as_percent_of_their_mean_size": 1.6}}}, {"quantity": "the reaction energy, in eV", "methods_and_checks": ["Plane-wave PAW DFT, with waves that fade out about a cutoff of 510 eV and end at 561, the one k-point (¼, ¼, ¼) and 0.01 eV of Gaussian smearing. A learned potential proposed each route, and r²SCAN and HSE06 each relaxed its ends and its elastic band, unless a member's note says otherwise. The other hybrids are single points on HSE06's path, and the other functionals on r²SCAN's. Each member has its own lowest route, so the partner atoms can differ, as well as what the series changes. A route has a start and an end. Each is this route's own local minimum, with the reactants or the products side by side, and their lowest form can lie well under it. Against 10 measured activation energies of H₂'s reaction with dangling bonds and of the H's loss, with zero-point terms, HSE06 was 0.35 eV off on average (16% of their size). That missed our marks, but beat predicting no change between like cases. The others' mean misses were: HISS 0.36 eV (17%), r²SCAN 0.39 eV (18%). At the Si and Ge of a channel, its barriers counted from H₂ in the gas were on average 0.33 eV too low (21%), and its energies to free an H atom 0.48 eV too high (18%). Some of the measured barriers count from H₂ dissolved in the oxide, which could move that first error by 0.1 eV (6%) either way. Those are all in Si, SiGe, SiC or SiO₂, and no other material's, passivant's or step's energy was checked. For Al₂O₃ on Ge(001), the HSE06 barrier for holes from Ge into amorphous Al₂O₃, as a mean over its interfaces, is 0.90 eV (28%) under one laboratory's measurement. "], "members": [{"member": "a dangling bond on Ge, backed by three Ge, at H104, 0.7 Å into the Ge from interface 1, the upper (001) face of Ge under Al₂O₃", "note": "In HSE06 and r²SCAN the step between the relaxed ends differs from its name, as Ge93–O189 also forms. In HSE06 and r²SCAN the program warned that an end may lie above its minimum, which would make the barrier from it too low. In HSE06 the path from the end has to climb at least 0.90 eV out of a well past the top, which is more than its barrier. So no rate is given that way. In HSE06 the path passes a well of at least 0.90 eV, so it is more than one step, and only one of its tops was climbed. In HSE06 the path dips at least 0.90 eV under its start on that side of the top, so the barrier from that dip is higher. In r²SCAN the path from the end has to climb at least 0.84 eV out of a well past the top, which is more than its barrier. So no rate is given that way. In r²SCAN the path passes a well of at least 0.84 eV, so it is more than one step, and only one of its tops was climbed. In r²SCAN the path dips at least 0.79 eV under its start on that side of the top, so the barrier from that dip is higher.", "HSE06": 0.23, "HISS": 0.4}, {"member": "a dangling bond on Ge, backed by three Ge, at H116, 0.6 Å into the Ge from interface 2, the lower (001) face of Ge under Al₂O₃", "note": "The hybrids' values are single points on r²SCAN's path. In HSE06, HISS and r²SCAN throughout the step a carrier stays in the stack's own bands, or on atoms further from the site, so the reacting atoms have another charge than the cell's, and the energies have no correction.", "HSE06": 1.3, "HISS": 1.52, "r²SCAN": 1.23}, {"member": "a dangling bond on Ge, backed by two Ge and one O, at H114, 0.3 Å into the Ge from interface 2, the lower (001) face of Ge under Al₂O₃", "note": "The hybrids' values are single points on r²SCAN's path. In HSE06, HISS and r²SCAN throughout the step a carrier stays in the stack's own bands, or on atoms further from the site, so the reacting atoms have another charge than the cell's, and the energies have no correction.", "HSE06": 1.46, "HISS": 1.73, "r²SCAN": 1.41}], "agreement": {"margin": 0.05, "all methods": {"on_each_member's_sign": {"agree": 3, "disagree": 0}, "on_each_pair's_order": {"agree": 3, "disagree": 0}}, "HISS against HSE06": {"on_each_member's_sign": {"agree": 3, "disagree": 0}, "on_each_pair's_order": {"agree": 3, "disagree": 0}, "mean_difference": 0.22, "mean_absolute_difference_as_percent_of_the_mean_size": 22.1, "mean_absolute_difference_in_changes_between_members_as_percent_of_their_mean_size": 8.1}, "r²SCAN against HSE06": {"on_each_member's_sign": {"agree": 2, "disagree": 0}, "on_each_pair's_order": {"agree": 1, "disagree": 0}, "mean_difference": -0.06, "mean_absolute_difference_as_percent_of_the_mean_size": 4.3, "mean_absolute_difference_in_changes_between_members_as_percent_of_their_mean_size": 12.5}}}]}